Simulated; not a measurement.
{"formula": "Tl2Ba2CaCu2O8", "space_group": "I4/mmm", "property": "relaxed structure and ground state", "method": {"name": "RPBE", "program": "dft", "in_general": "The crystal is relaxed with density functional theory in a plane-wave PAW code, using RPBE, a GGA functional, with spin. DFT starts from a learned potential's guess (PET-MAD or PET-OMat) where that lies near the starting structure, and from the starting structure too where the guess goes far. A few collinear magnetic orders are tried wherever a moment survives, and the relaxation keeps the starting symmetry unless such an order lowers it. All this is at 0 K, for perfectly ordered crystals, without zero-point energy, spin–orbit coupling, a Hubbard U or long-range dispersion forces."}, "structure": {"cell": {"a": 3.946, "c": 30.776}, "sites": [["Tl", "4e", 0, 0, 0.2875], ["Ba", "4e", 0, 0, 0.1158], ["Ca", "2a", 0, 0, 0], ["Cu", "4e", 0, 0, 0.4499], ["O", "4e", 0, 0, 0.2203], ["O", "4e", 0, 0, 0.3534], ["O", "8g", 0, 0.5, 0.0523]], "relaxed_in": "RPBE", "starting_structure": "a calculated one from the Materials Project", "before_relaxation": {"space_group": "I4/mmm", "cell": {"a": 3.889, "c": 30.404}, "sites": [["Tl", "4e", 0, 0, 0.2877], ["Ba", "4e", 0, 0, 0.1172], ["Ca", "2a", 0, 0, 0], ["Cu", "4e", 0, 0, 0.4494], ["O", "4e", 0, 0, 0.2193], ["O", "4e", 0, 0, 0.3544], ["O", "8g", 0, 0.5, 0.0521]]}}, "values": {"volume_Å3_per_atom": 15.97, "density_g_per_cm3": 6.78, "formation_energy_eV_per_atom": -1.351, "band_gap_eV": 0.0, "magnetic_order": "none"}, "notes_on_the_results": {"notes": ["Relaxed Tl₂Ba₂CaCu₂O₈: space group I4/mmm, 15 atoms in the primitive cell, 15.97 Å³ per atom, 6.78 g/cm³", "Neighbours: Tl has 6 O (1 at 2.03, 1 at 2.07 and 4 at 2.80 Å, the nearest two 180° apart). Ba has 9 O (4 at 2.78, 4 at 2.95 and 1 at 3.21 Å). Ca has 8 O at 2.55 Å [CaO₈ cube]. Cu has 4 O at 1.97 Å [CuO₄ square]. O1 has 5 Tl (1 at 2.07 and 4 at 2.80 Å) and 1 Ba at 3.21 Å. O2 has 1 Tl at 2.03 Å and 4 Ba at 2.95 Å. O3 has 2 Cu at 1.97 Å (176° apart), 2 Ca at 2.55 Å and 2 Ba at 2.78 Å. The shortest Cu–Cu distance is 3.08 Å, Ca–Cu 3.19 Å, Ba–Cu 3.45 Å, Ba–Ca 3.56 Å, Tl–Tl 3.62 Å, Ba–Ba 3.95 Å and Ca–Ca 3.95 Å.", "Formation energy: −1.351 eV per atom, from hcp Tl (space group P6_3/mmc), bcc Ba (space group Im-3m), fcc Ca (space group Fm-3m), fcc Cu (space group Fm-3m) and O₂ molecules.", "Magnetism: no moments.", "This is the lowest state found from nine collinear starts. On the structure relaxed from parallel spins, rougher runs with fewer k-points give the states these energies in meV per Cu, by the share of Cu–Cu pairs that are opposed: all at 3.08 Å and all at 3.95 Å (0.2 μB on Cu), −4.1; no moments, 0. With each relaxed and with the full k-points, the lowest of them loses its moments.", "Band gap (RPBE): none, so it is a metal. The density of states at the Fermi level, averaged over about 0.1 eV, is 0.14 per eV per atom."]}, "run_times": {"this_calculation": ["RPBE single point, 10 runs: from 9 s (15 atoms, 81 k-points, spin-polarised, light settings) to 52 s (30 atoms, 64 k-points, spin-polarised, light settings) on 4 vCPUs (Intel Xeon), summing to 3.8 min.", "RPBE single point, 6 runs (30 atoms, spin-polarised): from 8 s (64 k-points, light settings) to 1.7 min (200 k-points) on 16 vCPUs, summing to 3.8 min.", "RPBE relaxation, 2 runs (15 atoms, 200 k-points, spin-polarised, 8 steps): 13 to 14 s each on 16 vCPUs (AMD EPYC).", "RPBE single point with band energies (15 atoms, 200 k-points, bands at 119 k-points): 10 s on 16 vCPUs (Intel Xeon).", "Together these used 86 vCPU-minutes."]}}